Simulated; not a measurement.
{"property": "hyperfine couplings of a paramagnetic defect, as ESR and ENDOR would see them", "host": "monoclinic HfO₂", "formula": "HfO2", "defect": "Ca on a site of Hf next to a vacancy of O", "symbol": "Ca_Hf–v_O", "charge": -1, "spin_S": "1/2", "lies_on": "site 2 of O's 2 kinds (3 Hf at a mean 2.08 Å in the crystal)", "method": "Every coupling is calculated by DFT, and not measured, in the plane-wave PAW program VASP 6.6.1 (a patched build), with the tensors as in Szász, Hornos, Marsman and Gali (Phys. Rev. B 88, 075202). Each is under its method's name: the screened hybrid HSE06; DD-PBE0, an unscreened hybrid with a share of 1/ε∞ = 0.22 of exact exchange (with ε∞ from r²SCAN in our DFT code); the meta-GGA r²SCAN; or the GGA PBEsol. With less exact exchange a trapped carrier tends to spread further. The cell has 144 sites, on r²SCAN's lattice from our DFT code, with the Γ point alone, a cutoff of 400 eV and the PAW files Ca_sv_GW, Hf_sv and O. The starting structure and the spin came from an earlier search over sites, shapes and spins, in r²SCAN and HSE06 in our DFT code. HSE06 relaxed it at that spin, aiming at forces under 0.05 eV/Å. Each method was then made self-consistent at that one structure and spin, from HSE06's orbitals. The contact term includes VASP's perturbative term for the core's polarisation at O, which VASP finds with a GGA's potential in every method. It leaves out the frozen core's polarisation at Ca and Hf. No quadrupole coupling is given for Hf, as the field gradient there depends too much on the PAW file or on spin–orbit coupling. The calculation is scalar-relativistic, with no spin–orbit coupling, and so has no g shift and no orbital term. It has no vibrations either. Nuclear spins, moments and abundances are from EasySpin's table, after Stone (IAEA INDC(NDS)-0658 and 0650).", "lab_check": "Couplings of a host's own d metal, or of a guest like it, with spin in its d shell are hardly checked, and may be as poor as those of other transition metals. For transition-metal guests' own nuclei, the method missed its check against 28 measured couplings: HSE06's median error in a coupling's size was 39%, with 8 within 30%. DD-PBE0's was 39%, r²SCAN's 51% and PBEsol's 48%. Even the 16 d³ and d⁵ ions of V to Fe, which have little orbital moment, were all too small in size in HSE06, by 30 to 57%. The 5 d⁷ and d⁸ ions of Co, Ni and Cu, whose orbital term is left out, were all too large, by 15 to 216%. For nuclei other than transition-metal guests' own, the method passed its check against 73 measured couplings of 45 centres: HSE06's median error in a coupling's size was 7%, with 65 within 30%. DD-PBE0's was 7%, r²SCAN's 10% and PBEsol's 19%. HSE06's median error in 16 measured quadrupole couplings' sizes was 8%, and 58 of 71 centres had the point group of their source's model. Signs weren't checked, and many of the measured values were read from abstracts or from others' tables. Another 8 measured centres have no finished calculation.", "known_error": "In tests in HSE06 on a few centres, the largest coupling of the atom with the most spin changed by up to 7% in a cell twice as large (5 centres, in SiC, AlN, Si₃N₄ and HfO₂), by up to 3% with a higher cutoff and finer grids (9 centres), and by under 1% when relaxed further (10). In the first two of those tests, weaker couplings changed by up to 11% and 6%. All of those were at the Γ point. For five more centres in smaller cells of InGaZnO₄, In₂O₃ and ZnO, three of them at a mean-value point, the higher cutoff and finer grids changed none by over 4%. In narrower gaps the spin reaches further, and the errors are larger: for Se⁺ in Si, in PBEsol, 512 sites on a mesh changed the nearest Si's coupling by about 20%, and a weaker one by over a factor of two. Each PAW file was tested on a few small radicals or free ions, against all-electron X2C in PySCF in the same functional, with the coupling's operator by our own code. Each isotope below has VASP's error in a for the worst test with s-like spin, and for the worst with pure p or d spin, whose a comes from polarisation alone, where there was such a test. Those errors are percentages of the all-electron HSE06 value, and a positive one lies on the side away from zero. With p or d spin, much of r²SCAN's and PBEsol's difference from HSE06 in a is this error in the core's treatment, so b and the atoms' spins compare the functionals more fairly. The field gradients weren't tested in that way. Quadrupole couplings of B, Zn, Ga, Ge and In may be somewhat off. Searching 61 defects again, with three times the random moves, found a lower state at 7 of their 183 stable charges (4%).", "definitions": "Couplings are for H = S·A·I, with the state's whole spin S, and include the sign of the isotope's magnetic moment. The isotropic part a is the contact term. The axial part b is half of the dipolar principal value of largest size, so an axial tensor has a + 2b along its axis and a − b across it. At g = 2, 28.0 MHz splits a line by 1 mT. Vzz is the electric field gradient's principal value of largest size, and η is |Vxx − Vyy|/|Vzz|. In the methods other than HSE06, b and Vzz are from the principal values whose axes lie nearest to HSE06's. An atom's spin is the net spin, in electrons, of all the space that is nearer to it than to any other atom, so a vacancy's is shared among its neighbours. The parts by angular momentum are those within its PAW sphere, which misses much of a diffuse orbital and can take in some of a neighbour's. Places are in Å from the defect's middle. They and the axes are in the Cartesian frame of the primitive cell below. A small v is a vacancy.", "notes": ["Spin lies in the d shell of Hf. Except in high-spin d⁵ and octahedral d³, the missing orbital term can change its couplings by up to a factor of three, or even their sign."], "structure_in_HSE06": {"in_words": "One Ca lies on a 7-fold site of Hf, with 6 O at 2.18 to 2.35 Å. A 3-fold site of O is empty, 2.06 Å from the Ca.", "atoms_as_element_x_y_z_spin": ["Ca -0.58 0.78 0.34 0.12", "Hf 2.38 -1.89 -0.07 0.32", "O 1.31 1.81 0.66 0.01", "Hf -0.19 -1.46 -2.31 0.23", "O -1.33 2.31 -1.15 0.00", "O 0.24 -0.02 2.31 0.02", "O -1.69 -0.39 -1.34 0.04", "O -2.27 -0.45 1.43 0.00", "O -1.77 2.37 1.60 0.00", "O 1.55 -2.49 -1.92 0.05", "O 0.99 0.09 -2.91 0.03", "O 1.10 -3.29 0.67 0.03", "O -1.23 -2.98 -1.05 0.02", "O 2.97 -0.41 1.33 0.01", "O 3.38 -0.31 -1.27 0.02"]}, "spin_on_all_atoms_by_element": {"HSE06": {"Ca": 0.12, "Hf": 0.57, "O": 0.3}, "DD-PBE0": {"Ca": 0.12, "Hf": 0.57, "O": 0.3}, "r²SCAN": {"Ca": 0.12, "Hf": 0.57, "O": 0.3}, "PBEsol": {"Ca": 0.12, "Hf": 0.56, "O": 0.31}}, "isotopes": {"⁴³Ca": {"I": "7/2", "γ/2π_MHz/T": -2.869, "Q_barn": -0.0408, "natural_abundance_percent": 0.135, "tests_on_radicals": {"with s-like spin": {"all_electron_a_in_HSE06_MHz": -299, "VASP's_error_percent": {"HSE06": 2, "r²SCAN": 3, "PBEsol": 3}}, "VASP's_error_in_b_in_HSE06_percent": -3}}, "¹⁷⁷Hf": {"I": "7/2", "γ/2π_MHz/T": 1.728, "Q_barn": 3.37, "natural_abundance_percent": 18.6, "tests_on_radicals": {"with pure d spin": "none", "with s-like spin": {"all_electron_a_in_HSE06_MHz": 511, "VASP's_error_percent": {"HSE06": 10, "r²SCAN": 10, "PBEsol": 12}}, "VASP's_error_in_b_in_HSE06_percent": -7}}, "¹⁷O": {"I": "5/2", "γ/2π_MHz/T": -5.774, "Q_barn": -0.0256, "natural_abundance_percent": 0.038, "tests_on_radicals": {"with s-like spin": {"all_electron_a_in_HSE06_MHz": -275, "VASP's_error_percent": {"HSE06": 3, "r²SCAN": 15, "PBEsol": 6}}, "with pure p spin": {"all_electron_a_in_HSE06_MHz": -58.8, "VASP's_error_percent": {"HSE06": 5, "r²SCAN": 69, "PBEsol": 19}}, "VASP's_error_in_b_in_HSE06_percent": 2}}}, "about_the_shells": "No symmetry was imposed on the runs. The approximate point group has those of the crystal's operations that keep the nearby atoms within 0.07 Å (0.2 Å in a flexible network, if its bonds match), and the main spins and their couplings within 15%, in HSE06 or on a mesh if one was run. Spins and tensors are averaged over it, since the supercell and its k-point often have less symmetry than the defect. Where they split like nuclei by more than that, the group found is too low. A shell is the nuclei of one element that lie about as far from the defect's middle and whose principal values match within about 5% of the largest, by symmetry or by chance. Its values are their mean, and its place, neighbours and axis are those of one of them. Only the defect's own atoms, those with the most spin and the most strongly coupled are given, and none that lies nearly as close to the defect's image in the next cell. The values are for one frozen structure, whose spin can be gathered on fewer atoms than ESR finds. A real centre that hops or tunnels between like distortions shows their average, and one on another of the host's sites may differ.", "approximate_point_group": "C1", "shells": [{"nucleus": "⁴³Ca", "count": 1, "role": "the defect's own", "place_Å": "-0.58 0.78 0.34", "from_the_nearest_atom_with_the_most_spin_Å": 4.01, "neighbours": "6 O at 2.18 to 2.35 Å", "spin_on_each_atom": {"HSE06": 0.124, "DD-PBE0": 0.125, "r²SCAN": 0.121, "PBEsol": 0.124}, "spin_in_its_sphere_in_HSE06": {"s": 0.009, "p": 0.004, "d": 0.018}, "isotropic_a_MHz": {"HSE06": -19.4, "DD-PBE0": -19.5, "r²SCAN": -19.5, "PBEsol": -20.7}, "axial_b_MHz": {"HSE06": -2.22, "DD-PBE0": -2.23, "r²SCAN": -2.35, "PBEsol": -2.15}, "principal_values_in_HSE06_MHz": [-23.8, -17.3, -17.0], "axis_of_b_in_HSE06": "-0.63 0.70 0.35", "quadrupole_coupling_eQVzz/h_MHz": {"HSE06": -4.81, "DD-PBE0": -4.8, "r²SCAN": -4.88, "PBEsol": -4.66}, "η_in_HSE06": 0.53}, {"nucleus": "¹⁷⁷Hf", "count": 1, "role": "the one with the most spin in HSE06", "place_Å": "2.38 -1.89 -0.07", "neighbours": "6 O at 2.03 to 2.22 Å", "spin_on_each_atom": {"HSE06": 0.322, "DD-PBE0": 0.32, "r²SCAN": 0.321, "PBEsol": 0.304}, "spin_in_its_sphere_in_HSE06": {"s": 0.006, "p": 0.009, "d": 0.133}, "isotropic_a_MHz": {"HSE06": 207, "DD-PBE0": 207, "r²SCAN": 213, "PBEsol": 212}, "axial_b_MHz": {"HSE06": 14.9, "DD-PBE0": 15.1, "r²SCAN": 14.2, "PBEsol": 14.9}, "principal_values_in_HSE06_MHz": [237, 195, 189], "axis_of_b_in_HSE06": "0.78 -0.62 0.02"}, {"nucleus": "¹⁷⁷Hf", "count": 1, "place_Å": "-0.19 -1.46 -2.31", "from_the_nearest_atom_with_the_most_spin_Å": 3.44, "neighbours": "6 O at 2.04 to 2.23 Å", "spin_on_each_atom": {"HSE06": 0.23, "DD-PBE0": 0.228, "r²SCAN": 0.228, "PBEsol": 0.224}, "spin_in_its_sphere_in_HSE06": {"s": 0.003, "p": 0.007, "d": 0.104}, "isotropic_a_MHz": {"HSE06": 105, "DD-PBE0": 106, "r²SCAN": 107, "PBEsol": 113}, "axial_b_MHz": {"HSE06": 10.9, "DD-PBE0": 11.1, "r²SCAN": 10.4, "PBEsol": 11.2}, "principal_values_in_HSE06_MHz": [127, 96.8, 92.3], "axis_of_b_in_HSE06": "0.33 0.37 0.87"}, {"nucleus": "¹⁷⁷Hf", "count": 1, "place_Å": "2.73 -4.01 -2.69", "from_the_nearest_atom_with_the_most_spin_Å": 3.38, "neighbours": "7 O at 2.04 to 2.25 Å", "spin_on_each_atom": {"HSE06": 0.006, "DD-PBE0": 0.006, "r²SCAN": 0.007, "PBEsol": 0.008}, "spin_in_its_sphere_in_HSE06": {"d": 0.006}, "isotropic_a_MHz": {"HSE06": 17.9, "DD-PBE0": 18.1, "r²SCAN": 17.7, "PBEsol": 19.1}, "axial_b_MHz": {"HSE06": 0.47, "DD-PBE0": 0.47, "r²SCAN": 0.46, "PBEsol": 0.46}, "principal_values_in_HSE06_MHz": [18.9, 17.8, 17.1], "axis_of_b_in_HSE06": "-0.23 0.91 0.34"}, {"nucleus": "¹⁷O", "count": 1, "place_Å": "1.55 -2.49 -1.92", "from_the_nearest_atom_with_the_most_spin_Å": 2.11, "neighbours": "3 Hf at 2.06 to 2.11 Å", "spin_on_each_atom": {"HSE06": 0.054, "DD-PBE0": 0.054, "r²SCAN": 0.053, "PBEsol": 0.052}, "spin_in_its_sphere_in_HSE06": {"s": 0.001, "p": 0.008}, "isotropic_a_MHz": {"HSE06": -6.43, "DD-PBE0": -6.45, "r²SCAN": -9.66, "PBEsol": -5.25}, "core's_part_of_a_in_HSE06_MHz": 1.43, "axial_b_MHz": {"HSE06": -3.39, "DD-PBE0": -3.4, "r²SCAN": -3.65, "PBEsol": -2.95}, "principal_values_in_HSE06_MHz": [-13.2, -3.3, -2.77], "axis_of_b_in_HSE06": "-0.43 0.68 0.59", "quadrupole_coupling_eQVzz/h_MHz": {"HSE06": -1.27, "DD-PBE0": -1.24, "r²SCAN": -1.18, "PBEsol": -1.13}, "η_in_HSE06": 1.0}, {"nucleus": "¹⁷O", "count": 1, "place_Å": "-1.69 -0.39 -1.34", "from_the_nearest_atom_with_the_most_spin_Å": 4.52, "neighbours": "3 Hf at 2.09 to 2.22 Å and 1 Ca at 2.33 Å", "spin_on_each_atom": {"HSE06": 0.037, "DD-PBE0": 0.037, "r²SCAN": 0.037, "PBEsol": 0.037}, "spin_in_its_sphere_in_HSE06": {"s": 0.001, "p": 0.011}, "isotropic_a_MHz": {"HSE06": -6.92, "DD-PBE0": -6.91, "r²SCAN": -8.75, "PBEsol": -6.03}, "core's_part_of_a_in_HSE06_MHz": 1.88, "axial_b_MHz": {"HSE06": -2.94, "DD-PBE0": -2.96, "r²SCAN": -3.13, "PBEsol": -2.77}, "principal_values_in_HSE06_MHz": [-12.8, -4.07, -3.9], "axis_of_b_in_HSE06": "0.63 -0.06 0.77", "quadrupole_coupling_eQVzz/h_MHz": {"HSE06": 2.1, "DD-PBE0": 2.08, "r²SCAN": 2.03, "PBEsol": 1.89}, "η_in_HSE06": 0.07}, {"nucleus": "¹⁷O", "count": 1, "place_Å": "0.99 0.09 -2.91", "from_the_nearest_atom_with_the_most_spin_Å": 3.73, "neighbours": "3 Hf at 2.04 to 2.18 Å", "spin_on_each_atom": {"HSE06": 0.035, "DD-PBE0": 0.035, "r²SCAN": 0.034, "PBEsol": 0.033}, "spin_in_its_sphere_in_HSE06": {"s": 0.001, "p": 0.004}, "isotropic_a_MHz": {"HSE06": -7.75, "DD-PBE0": -7.81, "r²SCAN": -9.16, "PBEsol": -7.4}, "core's_part_of_a_in_HSE06_MHz": 0.67, "axial_b_MHz": {"HSE06": -1.4, "DD-PBE0": -1.41, "r²SCAN": -1.71, "PBEsol": -1.2}, "principal_values_in_HSE06_MHz": [-10.5, -6.62, -6.1], "axis_of_b_in_HSE06": "0.28 -0.05 0.96", "quadrupole_coupling_eQVzz/h_MHz": {"HSE06": 1.17, "DD-PBE0": 1.13, "r²SCAN": 1.02, "PBEsol": 0.93}, "η_in_HSE06": 0.67}, {"nucleus": "¹⁷O", "count": 1, "place_Å": "-0.82 -2.91 -3.67", "from_the_nearest_atom_with_the_most_spin_Å": 4.92, "neighbours": "4 Hf at 2.08 to 2.25 Å", "spin_on_each_atom": {"HSE06": 0.009, "DD-PBE0": 0.01, "r²SCAN": 0.01, "PBEsol": 0.011}, "spin_in_its_sphere_in_HSE06": {"s": 0.001, "p": 0.005}, "isotropic_a_MHz": {"HSE06": -7.87, "DD-PBE0": -7.88, "r²SCAN": -8.72, "PBEsol": -8.19}, "core's_part_of_a_in_HSE06_MHz": 0.77, "axial_b_MHz": {"HSE06": -1.31, "DD-PBE0": -1.33, "r²SCAN": -1.45, "PBEsol": -1.39}, "principal_values_in_HSE06_MHz": [-10.5, -6.63, -6.49], "axis_of_b_in_HSE06": "0.30 0.90 0.31", "quadrupole_coupling_eQVzz/h_MHz": {"HSE06": -0.75, "DD-PBE0": -0.74, "r²SCAN": -0.73, "PBEsol": -0.72}, "η_in_HSE06": 0.94}], "agreement_between_methods": {"about": "Each is against HSE06. The overlap is 1 − Σ|s − s′|/Σ(|s| + |s′|) over all atoms, and is 1 where their spins are the same. The counts and the mean are over the shells above that have a principal value of 5 MHz or more in HSE06, and the mean is of the changes' sizes, in the principal value whose axis lies nearest to that of HSE06's largest. DD-PBE0 has nearly HSE06's share of exact exchange in this host, so their agreement is little test.", "DD-PBE0": {"overlap_of_the_atoms'_spins": 1.0, "shells_with_the_same_sign_of_a": "8 of 8", "same_strongest_shell": true, "mean_change_in_the_largest_principal_value_percent": 1}, "r²SCAN": {"overlap_of_the_atoms'_spins": 0.99, "shells_with_the_same_sign_of_a": "8 of 8", "same_strongest_shell": true, "mean_change_in_the_largest_principal_value_percent": 10}, "PBEsol": {"overlap_of_the_atoms'_spins": 0.97, "shells_with_the_same_sign_of_a": "8 of 8", "same_strongest_shell": true, "mean_change_in_the_largest_principal_value_percent": 7}}, "host_crystal": {"space_group": "P2_1/c", "primitive_cell_Å": ["5.1136 0.0000 -0.0068", "0.0000 5.1816 0.0000", "-0.8647 0.0000 5.2237"], "supercell_matrix": [[-1, 2, -1], [1, 2, 1], [2, -1, -1]], "nearest_image_Å": 12.4}, "run_times": ["a rough start in PBEsol or PBEsol+U, an HSE06 relaxation, and the couplings in HSE06 and then in the three other methods, in VASP (143 atoms): 5,838 s on 16 vCPUs (AMD EPYC)."]}